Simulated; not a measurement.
{"fragment": "SiClF3", "formula": "SiClF3", "face": "CoSi₂(110)", "about": "Part of a network of reactions for the thermal atomic layer deposition of CoSi2 on itself. The slab was cut from the crystal at rev-vdW-DF2's lattice (a = 5.349 Å), and is 7.6 Å thick, with its lowest 60% of atoms held and Co and Si outermost. In rev-vdW-DF2 its surface energy is 16% above that of the lowest face that was tried, (111), at chemical potentials midway between those of the film's equilibria with its two neighbouring solids. In rev-vdW-DF2's tests of this slab with Cl, CO and an adatom, a finer k-mesh than the energies' moved an energy of adsorption by up to 0.03 eV (1.8%), a wider cell (where the site was the same) by 0.02 eV (1.3%), and more held layers by 0.03 eV (1.8%), where the percentages are of those energies' mean size.", "method": "Plane-wave PAW DFT. rev-vdW-DF2 made the structures and vibrations, from starts that learned potentials proposed, and r²SCAN+rVV10, optB88-vdW and RPBE are single points on those structures. optB88-vdW is close kin to rev-vdW-DF2, so their agreement shows little, and RPBE has no dispersion, so it binds large fragments too weakly. A star marks what is adsorbed. Each fragment is alone in its cell on a clean face, where a film that grows is crowded and rough. Energies are electronic, with no zero-point energy unless they say so. The slab is Co30Si60, with its lowest 54 atoms held, in a cell of 1.21 nm² by 27.5 Å, with a dipole correction. Its k-mesh is 2×2 shifted for structures and 3×3 shifted for energies, which are extrapolated from a Gaussian smearing of 0.2 eV. Each energy had a search for lower electronic states. rev-vdW-DF2's also tested for a magnet, and the other methods have spin only where it found one. Free molecules and solids were relaxed in rev-vdW-DF2 too, in cells and meshes of their own, and each method has one cutoff for them and the slab. Atoms count as bonded within 1.22 times the sum of their covalent radii plus 0.1 Å, and hollows of different stacking aren't told apart. Wavenumbers are with the slab held still, so by the reduced mass the stretch of a bond to one of its atoms is too low, by up to about half where that atom is much the lighter.", "search": "The learned potential PET-MAD relaxed 112 starts, which were made by bringing the free molecule down onto the face, so a form that lies behind a barrier isn't among them. It then tried 96 changes to the lowest. Another learned potential relaxed 144 more starts. DFT relaxed 5 of the proposed structures.", "known_errors": ["Against 9 binding energies of H, O and small molecules on Ru, Rh and Ir, derived from measurements, the mean absolute error was 0.33 eV (29% of the mean size) in rev-vdW-DF2, 0.49 (43%) in r²SCAN+rVV10, 0.33 (29%) in optB88-vdW and 0.29 (25%) in RPBE. In rev-vdW-DF2, all of them were too strong. RPBE's error is mostly that of NH₃ and two alkanes, which it binds too weakly or not at all. In rev-vdW-DF2, 7 differences between them of over 0.2 eV (0.61 on average) were 25% off, and 100% had the right sign. So rev-vdW-DF2 missed our pass mark (0.2 eV and 25%, with differences under 50% off and 85% right in sign). Trends between faces are barely tested. No measured case had a halogen, a precursor or a large ligand, or was on Mo or a compound.", "A random 75 early fragments were searched again, about three times as hard and from another seed. In rev-vdW-DF2 that found a state over 0.1 eV lower (3% of a mean formation energy) in 6 of them, by at most 0.8 eV. The larger ones among them had had about 50 to 65 starts on PET-MAD, where later ones have 112."], "adsorption_energy_eV": {"reaction": "SiClF3(g) → SiClF3*", "rev-vdW-DF2": -0.29, "r²SCAN+rVV10": -0.38, "optB88-vdW": -0.37, "RPBE": 0.14, "range": "0.52 eV, 176% of their mean size (0.09 eV without RPBE)", "signs": "differ, but only by RPBE's"}, "formation_energy_eV": {"reaction": "3 HF(g) + SiH4(g) + HCl(g) → SiClF3* + 4 H2(g)", "rev-vdW-DF2": -4.93, "r²SCAN+rVV10": -5.35, "optB88-vdW": -5.19, "RPBE": -4.02, "range": "1.33 eV, 27% of their mean size (0.42 eV without RPBE)", "signs": "agree"}, "desorption": {"about": "Whole, by detailed balance with an ideal gas, assuming that every collision sticks with no barrier, on 15 sites a nm². It may react sooner. The adsorbate's atoms vibrate harmonically on a rigid slab, with imaginary modes and those under 50 cm⁻¹ raised to that, which understates the entropy of what is loosely bound.", "°C": [200, 300, 400], "rev-vdW-DF2_zero_point_change_on_adsorbing_eV": 0.02, "free_energy_of_adsorption_at_10_Pa_eV": {"rev-vdW-DF2": [0.87, 1.1, 1.32], "r²SCAN+rVV10": [0.78, 1.01, 1.23], "optB88-vdW": [0.79, 1.01, 1.24]}, "log10_rate_constant_per_s": {"rev-vdW-DF2": [13.1, 13.5, 13.7], "r²SCAN+rVV10": [12.2, 12.7, 13.0], "optB88-vdW": [12.2, 12.7, 13.0], "range": [0.9, 0.8, 0.7]}, "unbound_at_this_structure_or_too_weakly_bound_for_a_rate_in": ["RPBE"]}, "in_rev-vdW-DF2": {"bonded": "no bond to the slab", "bonds_to_the_slab_Å": "none, and the nearest contact is 3.24 Å", "own_bonds_Å": {"F1–Si2": 1.58, "Si2–F3": 1.58, "Si2–F4": 1.58, "Si2–Cl5": 2.02}, "bader_charge_e": -0.05, "bader_charges_e": {"F1": -0.85, "Si2": 3.22, "F3": -0.85, "F4": -0.83, "Cl5": -0.74}, "work_function_eV": {"clean": 5.09, "with_it": 5.0}, "largest_move_of_a_slab_atom_Å": 0.09, "wavenumbers_cm-1": "10 14 26 33 35 39 207 207 319 325 327 553 828 956 965", "poses_and_their_eV_above_it_on_the_structures_mesh": [["no bond to the slab", 0.0], ["no bond to the slab", 0.06]], "structure_Å": "F1 0.00 0.00 3.23; Si2 0.25 1.46 3.78; F3 -0.86 2.42 3.21; F4 0.12 1.42 5.35; Cl5 2.09 2.11 3.26"}, "run_times": ["a search for a fragment's poses with the learned potential PET-MAD (95 atoms): 801 s on 16 vCPUs (Intel Xeon).", "relaxations with a learned potential, and not DFT (95 atoms): 33 s on one shared H100.", "rev-vdW-DF2 relaxation of a slab, 6 runs (90 to 95 atoms): 25 to 390 s each on 16 vCPUs (AMD EPYC, Intel Xeon).", "rev-vdW-DF2 single point on a slab, with a search for lower electronic states, 3 runs (90 to 95 atoms): 54 to 931 s each on 16 vCPUs (Intel Xeon).", "r²SCAN+rVV10 single point on a slab, with a search for lower electronic states, 2 runs (90 to 95 atoms): 262 to 346 s each on 16 vCPUs (Intel Xeon).", "optB88-vdW single point on a slab, with a search for lower electronic states, 2 runs (90 to 95 atoms): 86 to 98 s each on 16 vCPUs (AMD EPYC, Intel Xeon).", "RPBE single point on a slab, with a search for lower electronic states, 2 runs (90 to 95 atoms): 65 to 121 s each on 16 vCPUs (AMD EPYC, Intel Xeon).", "rev-vdW-DF2 force constants of an adsorbate by finite differences in the DFT code (95 atoms): 429 s on 16 vCPUs (AMD EPYC)."]}